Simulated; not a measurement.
{"step": "AlH2(N(CH3)3)* → AlH2* + N(CH3)3*", "face": "Al₃Sc(111)", "about": "Part of a network of reactions for the thermal atomic layer deposition of Al3Sc on itself. The slab was cut from the crystal at rev-vdW-DF2's lattice (a = 4.094 Å), and is 7.3 Å thick, with its lowest 50% of atoms held and Al and Sc outermost. In rev-vdW-DF2 it had the lowest surface energy of 9 endings of 5 low-index faces that aren't polar, each in its smallest cell, at chemical potentials midway between those of the film's equilibria with its two neighbouring solids. In rev-vdW-DF2's tests of this slab with Cl, CO and an adatom, a finer k-mesh than the energies' moved an energy of adsorption by up to 0.03 eV (2.3%), a wider cell (where the site was the same) by 0.04 eV (2.8%), and more held layers by 0.11 eV (7.6%), where the percentages are of those energies' mean size.", "method": "Plane-wave PAW DFT in our DFT code. rev-vdW-DF2 made the structures and vibrations, from starts that learned potentials proposed, and r²SCAN+rVV10, optB88-vdW and RPBE are single points on those structures. optB88-vdW is close kin to rev-vdW-DF2, so their agreement shows little, and RPBE has no dispersion, so it binds large fragments too weakly. A star marks what is adsorbed. Each fragment is alone in its cell on a clean face, where a film that grows is crowded and rough. Energies are electronic, with no zero-point energy unless they say so. The slab is Al48Sc16, with its lowest 32 atoms held, in a cell of 1.16 nm² by 27.5 Å, with a dipole correction. Its k-mesh is 2×2 shifted for structures and 3×3 shifted for energies, which are extrapolated from a Gaussian smearing of 0.2 eV. Each energy had a search for lower electronic states. rev-vdW-DF2's also tested for a magnet, and the other methods have spin only where it found one. Wavenumbers are with the slab held still, so by the reduced mass the stretch of a bond to one of its atoms is too low, by up to about half where that atom is much the lighter. Reactants and products are each at their lowest found, and apart, from runs that aren't among those timed here. Atoms count as bonded within 1.22 times the sum of their covalent radii plus 0.1 Å, and hollows of different stacking aren't told apart.", "search": "The learned potential PET-MAD began 18 scans and 40 guesses with the bonds half made, and refined the lowest, which it also tried at 24 other places. Another learned potential climbed from 32 copies of the lowest tops. DFT tried 4 of the lowest paths, and a lower one may exist. Moves between sites and conformers are taken to be faster than the step. One calculator jumped between all these structures, which is the likely cause of any warning on its trajectory's energy.", "known_errors": ["Against 15 barriers of small molecules on Ru, Rh, Ir and NiAl, derived from measurements (three are those of functionals that match molecular beams, one of them RPBE), the mean absolute error was 0.41 eV (46% of the mean size) in rev-vdW-DF2, 0.50 (55%) in r²SCAN+rVV10, 0.35 (39%) in optB88-vdW and 0.16 (18%) in RPBE. On average rev-vdW-DF2 put the 7 from the gas 0.56 eV (77%) too low, the 5 splittings on the surface 0.29 eV (31%) too low and the 3 recombinations 0.28 eV (22%) too high. In rev-vdW-DF2, 29 differences between them of over 0.2 eV (0.87 on average) were 58% off, and 86% had the right sign. So rev-vdW-DF2 missed our pass mark (0.2 eV and 25%, with differences under 50% off and 85% right in sign). RPBE met it. Trends between faces are barely tested. No measured case had a halogen, a precursor or a large ligand, or was on Mo or a silicide.", "In all 26 whole reactions that were checked against tabulated enthalpies (of metal halides, carbonyls and RuO₄), all four methods put the way from the gaseous precursor to the film too far uphill, by a mean 1.6 to 1.9 eV a molecule (47% to 57% of the mean size). Their spread doesn't show this error, and how it's shared among the steps is unknown.", "A random 162 steps were searched again on PET-MAD alone, about three times as hard and from another seed. In rev-vdW-DF2 its top was over 0.1 eV lower (about 14% of a typical barrier) in 24, and that much higher in 11. Only 10 of the lower ones were converged saddles that lead to the products, and those were at most 0.5 eV lower.", "As a test of the program alone, VASP made r²SCAN+rVV10 single points on the same structures for 1099 steps of smaller fragments without spin. Its barriers differed from our DFT code's by a mean 0.004 eV (0.6% of their mean size), and by at most 0.03."], "outcome": "The top is a saddle that was converged on DFT's forces, with a negative curvature along its mode. DFT relaxations from its two sides gave the structures before and after it. Those could stop at 0.05 eV/Å, so either may be a shelf and no true minimum.", "top_above_the_reactants_eV": {"rev-vdW-DF2": 0.64, "r²SCAN+rVV10": 0.75, "optB88-vdW": 0.62, "RPBE": 0.53, "range": "0.22 eV, 35% of their mean size (0.13 eV without RPBE)"}, "reaction_energy_eV": {"rev-vdW-DF2": 0.05, "r²SCAN+rVV10": 0.08, "optB88-vdW": 0.04, "RPBE": 0.19, "range": "0.15 eV, of values near zero (0.04 eV without RPBE)", "signs": "agree"}, "rates": {"about": "By transition-state theory, at kT/h over the highest in free energy of the top and the two sides, with no tunnelling, diffusion or count of equivalent paths. Where two fragments meet, a constant is per site, and is to be multiplied by both coverages. The adsorbate's atoms vibrate harmonically on a rigid slab, with imaginary modes and those under 50 cm⁻¹ raised to that, which understates the entropy of what is loosely bound.", "°C": [200, 300, 400], "forward": {"rev-vdW-DF2_zero_point_change_to_the_top_eV": -0.07, "rev-vdW-DF2_prefactor_over_the_top_at_300_°C_per_s": "2.0e+13", "log10_rate_constant_per_s": {"rev-vdW-DF2": [7.2, 8.3, 9.1], "r²SCAN+rVV10": [6.0, 7.3, 8.3], "optB88-vdW": [7.4, 8.5, 9.3], "RPBE": [8.3, 9.2, 9.9], "range": [2.3, 1.9, 1.6], "range_without_RPBE": [1.4, 1.2, 1.0]}}, "backward": {"rev-vdW-DF2_zero_point_change_to_the_top_eV": -0.04, "rev-vdW-DF2_prefactor_over_the_top_at_300_°C_per_s": "1.5e+13", "log10_rate_constant_per_s": {"rev-vdW-DF2": [7.3, 8.3, 9.1], "r²SCAN+rVV10": [6.4, 7.7, 8.5], "optB88-vdW": [7.5, 8.5, 9.2], "RPBE": [9.9, 10.5, 10.9], "range": [3.5, 2.8, 2.4], "range_without_RPBE": [1.1, 0.8, 0.7]}}}, "in_rev-vdW-DF2": {"apart": {"AlH2(N(CH3)3)*": "Al to 2 Al and 1 Sc; H to 1 Sc", "AlH2*": "Al to 2 Al and 1 Sc; H to 1 Sc", "N(CH3)3*": "N to 1 Sc"}, "along_the_path": {"before": {"eV_against_the_top_on_the_structures_mesh": -0.63, "parting_Al1–N6_Å": 2.1, "bonded": "Al to 2 Al and 1 Sc; H to 1 Sc"}, "top": {"eV_against_the_top_on_the_structures_mesh": 0.0, "parting_Al1–N6_Å": 3.46, "bonded": "Al to 2 Al and 1 Sc; H to 1 Sc"}, "after": {"eV_against_the_top_on_the_structures_mesh": -0.27, "parting_Al1–N6_Å": 4.17, "bonded": "Al to 2 Al and 1 Sc; N to 1 Al; H to 1 Sc"}}, "at_the_top": {"bonds_to_the_slab_Å": {"Al1–Al(s)": [2.65, 2.76], "Al1–Sc(s)": [2.71], "H16–Sc(s)": [2.04]}, "own_bonds_Å": {"C2–N6": 1.46, "N6–C7": 1.46, "N6–C11": 1.46, "Al1–H15": 1.59, "Al1–H16": 1.68}, "bader_charge_e": -0.26, "bader_charges_e": {"Al1": 1.23, "C2": 0.33, "N6": -0.96, "C7": 0.32, "C11": 0.33}, "work_function_eV": {"clean": 4.43, "with_it": 4.22}, "d_band_centre_of_the_bonded_atoms_when_clean_eV": 1.95, "largest_move_of_a_slab_atom_Å": 0.12, "wavenumbers_cm-1": "50i 39 49 62 84 93 127 157 264 272 282 294 383 413 420 436 452 486 816 1021 1023 1035 1074 1076 1085 1165 1249 1255 1379 1389 1420 1425 1427 1431 1446 1450 1457 1482 1871 2817 2822 2833 2910 2959 2969 2981 3013 3019", "structure_Å": "Al1 0.00 0.00 2.01; C2 1.03 -3.11 4.05; H3 0.11 -2.52 4.19; H4 0.82 -3.90 3.31; H5 1.28 -3.60 5.02; N6 2.10 -2.25 3.57; C7 3.32 -3.03 3.36; H8 3.11 -3.85 2.64; H9 4.11 -2.39 2.95; H10 3.69 -3.49 4.30; C11 2.37 -1.16 4.50; H12 1.45 -0.59 4.68; H13 2.75 -1.54 5.48; H14 3.13 -0.49 4.08; H15 -0.65 -0.25 3.43; H16 1.40 0.92 1.89; Sc(s) 1.34 0.94 -0.15; Al(s) -1.59 1.00 -0.02; Al(s) -0.07 -1.65 -0.07"}}, "run_times": ["a search for a fragment's poses with the learned potential PET-MAD (80 atoms): 726 s on 16 vCPUs (AMD EPYC).", "a search for a step's saddles with the learned potential PET-MAD (80 atoms): 2,028 s on 16 vCPUs (Intel Xeon).", "rev-vdW-DF2 search for a saddle and its ends in our DFT code, with the learned potential PET-MAD choosing the steps, 2 runs (80 atoms): 296 to 787 s each on 16 vCPUs (AMD EPYC).", "rev-vdW-DF2 relaxation of a slab in our DFT code (64 atoms): 17 s on 16 vCPUs (AMD EPYC).", "rev-vdW-DF2 single point on a slab in our DFT code, with a search for lower electronic states, 3 runs (64 to 80 atoms): 16 to 170 s each on 16 vCPUs (AMD EPYC).", "r²SCAN+rVV10 single point on a slab in our DFT code, with a search for lower electronic states, 2 runs (64 to 80 atoms): 87 to 92 s each on 16 vCPUs (AMD EPYC).", "optB88-vdW single point on a slab in our DFT code, with a search for lower electronic states, 2 runs (64 to 80 atoms): 23 to 44 s each on 16 vCPUs (AMD EPYC).", "RPBE single point on a slab in our DFT code, with a search for lower electronic states, 2 runs (64 to 80 atoms): 19 to 49 s each on 16 vCPUs (AMD EPYC).", "searches for saddles and their ends with a learned potential, and not DFT (80 atoms): 30 s on one shared H100.", "rev-vdW-DF2 force constants of an adsorbate by finite differences in our DFT code, 3 runs (80 atoms): 442 to 549 s each on 16 vCPUs (AMD EPYC)."]}